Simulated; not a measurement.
{"what": "Modifying a surface, as before an etch: added O, on a rearranged form of bare C54-TiSi₂(001)", "coverage": "12 O atoms in the cell, which is 7.7 per nm², or 3/2 for each (1×1) cell of the unreconstructed face", "series": "The coverage changes, through 1, 6, 8, 12, 18, 24 and 36 in the cell.", "method": "Plane-wave PAW DFT in our DFT code, with a smooth cutoff centred on 570 eV, a Γ-centred 3×3 mesh, a dipole correction, and Gaussian smearing of 0.2 eV, extrapolated to zero. Slabs and gases were relaxed in r²SCAN+rVV10. RPBE and rev-vdW-DF2 are single points on the r²SCAN+rVV10 structures and lattice, and of those only rev-vdW-DF2 has dispersion. The cell keeps the untreated lattice, so a modified layer can be strained. Energies have no zero-point, thermal or spin–orbit terms, and none is a barrier. Each slab's energy had a search for lower electronic states, spin-polarised ones included. Each gas is the lowest of a few shapes, in each functional's own lowest spin, which needn't be the measured ground state.", "starting_surface": "Ti₃₂Si₆₄, over 156.7 Å². The slab was cut from the bulk crystal, with 4 atomic layers. The lowest 2 are held at the bulk's places. This four-layer slab takes a slight (2×1) distortion, which is calculated and not a measured one. All that, and any count in its name, describes the surface as it was first made. A further search with nothing added, on learned potentials and then in DFT, found a rearranged form, which is the start here. Its energy against the first, in eV a cell, is -1.05 in r²SCAN+rVV10, -0.67 in RPBE and -0.69 in rev-vdW-DF2. Back bonds broken: 12 Si–Ti and 5 Si–Si. New ones: 1 Ti–Ti, 6 Si–Si and 7 Si–Ti. Atoms other than H, N, O, S and halogens that lie over 1.2 Å from the first places that they best match: 5 Si (up to 3.8 Å; 1 lifted, by up to 1.5) and 2 Ti (up to 3.9 Å). Its top, from which heights count, lies 1.5 Å above the first form's. A real surface needn't have this form.", "search": "Basin hopping with short anneals, on the learned potentials PET-MAD-XS and PET-MAD-S (1.6), which have no spin, tried 9,462 structures, with the added atoms on the surface, in its bonds and beneath it. From the lowest, 200 more were tried on another learned potential. The lowest from a search that began on the surface as it was first made was a start and a candidate too. The lowest structures at a neighbouring coverage (after a further search) and with other added elements were also tried here, first on a learned potential. The structure shown was missed by this coverage's own search, and found by a further search from a neighbouring coverage's lowest. The surface's own atoms could move, but none was added or lost. A structure didn't count if a molecule had come off, if two like added atoms had bonded, if one lay among the held atoms, or if it stood over 6 Å above the starting top. DFT calculated 22 of them and relaxed 10, with PET-MAD-S choosing the optimiser's steps. DFT ranked them without spin, apart from the few that had a search for lower states, and then tried 19 of the others again with spin. The lowest in this cell needn't be the real surface's form, nor one that it can reach.", "known_errors": "This surface's values haven't been checked against measurements. On elemental metals, r²SCAN+rVV10 overbound 14 measured adatoms by a mean 12% of their bonds (0.41 eV), and RPBE erred by 5%. Against nine measured enthalpies of reactions among main-group gases, the bare electronic energies were off by a mean 2% (0.16 eV) in r²SCAN+rVV10, 8% in RPBE, 5% in rev-vdW-DF2 and 2% in HSE06. Against four of tungsten's fluorides, which also lack spin–orbit coupling, r²SCAN+rVV10 overbound by a mean 7% (0.9 eV). Removal energies haven't been checked against measurements, and aren't etch rates. They can jump by several eV between coverages, with how well the hole heals. Of about 1,600 whose remaining atoms another calculation also reached, a fifth were over 10% lower with the rest in its lowest known form. RPBE's removal energies can be far below the others'. In one test each on Si, TiN and HfO₂, relaxing the slabs in RPBE at its own volume raised them by 1, 5 and 19% (up to 0.65 eV), which closed under a fifth of that difference. A second search, twice as hard and from another seed, ended over 0.05 eV a cell above or below the first in 3 of 78 plain overlayers, and in 33 of 76 rebuilt layers. Those 33 differed by a median 3% of the mean reaction energy (0.04 eV), and four by over 10%. On the same structures and one k-point, VASP differed from our DFT code by a mean 0.7% in both 173 reaction energies (0.01 eV) and 100 removal energies (0.03 eV). Lower structures can still have been missed. A rebuilt layer's shift of levels depends on the structure that its search ended in, which all the methods share. In 76 such layers a second search moved it by a mean 22% (0.24 eV) in r²SCAN+rVV10, and by up to 2 eV, with a change of sign. It moved 78 plain overlayers' shifts by a mean 4%, and seven of those by 0.05 to 0.5 eV.", "lowest_structure_in_r²SCAN+rVV10": "Back bonds broken in the cell: 22. Added atoms that lie beneath a neighbour: 2. Atoms other than H, N, O, S and halogens that lie over 1.2 Å from the starting places that they best match: 3 Si (up to 5.0 Å; 1 lifted by over 1.5 Å, and at most 1.5) and 1 Ti (up to 1.4 Å). New bonds among the surface's own atoms: 5 Si–Ti and 4 Si–Si.", "reaction_energies_eV (negative is downhill)": [{"reaction": "1/2 O₂(g) → O(surface)", "mean_from_the_starting_surface": {"r²SCAN+rVV10": -4.23, "RPBE": -3.53, "rev-vdW-DF2": -4.06}, "methods_on_its_sign": "they agree", "mean_from_8_to_12_in_the_cell": {"r²SCAN+rVV10": -4.22, "RPBE": -3.5, "rev-vdW-DF2": -4.05}}, {"reaction": "O(g) → O(surface)", "mean_from_the_starting_surface": {"r²SCAN+rVV10": -7.06, "RPBE": -6.43, "rev-vdW-DF2": -7.14}, "methods_on_its_sign": "they agree"}, {"reaction": "H₂O(g) → O(surface) + H₂(g)", "mean_from_the_starting_surface": {"r²SCAN+rVV10": -1.74, "RPBE": -1.17, "rev-vdW-DF2": -1.63}, "methods_on_its_sign": "they agree"}], "taking_off_an_atom": {"about": "The energy to take one atom of the surface into the gas, alone or with ligands from within 5 Å. PET-MAD-S ranked up to 12 unlike atoms that have enough within that reach, mostly with only their own and the nearest others, and DFT relaxed what the easiest of those left behind. That had no further search, so each value is an upper bound on its reaction's energy in this cell. A lone atom was taken from a modified site. Bonds and moves are net changes, since a like atom can drop into the hole. Only these products were tried.", "from_this_surface": [{"leaves_as": "Ti(g)", "its_unpaired_electrons_in_r²SCAN+rVV10": 4, "energy_eV": {"r²SCAN+rVV10": 6.98, "RPBE": 6.33, "rev-vdW-DF2": 7.28}, "methods_on_the_sign": "they agree", "bonds_cut": {"Si–Ti": 4, "Ti–Ti": 1, "Ti–O": 2}, "atoms_tried": 8, "largest_move_of_the_rest_Å": 0.48}, {"leaves_as": "TiO₂(g)", "its_unpaired_electrons_in_r²SCAN+rVV10": 0, "energy_eV": {"r²SCAN+rVV10": 7.36, "RPBE": 5.21, "rev-vdW-DF2": 6.6}, "methods_on_the_sign": "they agree", "bonds_cut": {"Si–Ti": 6, "Ti–Ti": 1, "Ti–O": 2, "Si–O": 3}, "net_bonds_gained_by_the_rest": {"Si–Si": -2, "Si–Ti": 2}, "its_ligands": "It had 1 of its 2 ligands, and took 1 from other atoms.", "atoms_tried": 8, "largest_move_of_the_rest_Å": 1.07}, {"leaves_as": "SiO(g)", "its_unpaired_electrons_in_r²SCAN+rVV10": 0, "energy_eV": {"r²SCAN+rVV10": 3.98, "RPBE": 2.77, "rev-vdW-DF2": 3.47}, "methods_on_the_sign": "they agree", "bonds_cut": {"Si–Ti": 4, "Si–Si": 3, "Ti–O": 2, "Si–O": 1}, "net_bonds_gained_by_the_rest": {"Ti–O": 1, "Si–Si": -1}, "its_ligands": "It had none of its 1 ligand, and took 1 from other atoms.", "atoms_tried": 12, "largest_move_of_the_rest_Å": 0.45, "doubts": ["Some of these results are doubtful; see the notes after them."], "notes_on_the_results": {"doubts": ["It's magnetic in r²SCAN+rVV10 (0.9 μB over all atoms) but hardly or not at all in RPBE, so that may be r²SCAN's known excess of magnetism."]}}], "from_the_starting_surface": [{"leaves_as": "Ti(g)", "its_unpaired_electrons_in_r²SCAN+rVV10": 4, "energy_eV": {"r²SCAN+rVV10": 6.74, "RPBE": 6.46, "rev-vdW-DF2": 7.1}, "methods_on_the_sign": "they agree", "bonds_cut": {"Ti–Ti": 1, "Si–Ti": 6}, "atoms_tried": 8, "largest_move_of_the_rest_Å": 0.59}]}, "the_modified_layer": {"about": "All in r²SCAN+rVV10, as means over each group. For the surface's own atoms, two numbers are the values before and after the modification. Bonds are judged by distance. A back bond joins two of the starting surface's atoms, other than H and terminal groups, and counts as broken once it's 25% longer or another atom has gone into it. ICOHP (more negative for a stronger covalent bond, and not a bond energy) and the bond order ICOBI come from our DFT code's own, still provisional projection, and compare only between bonds of the same elements. Bader's charges are left out where their basins are in doubt. Löwdin's depend on the projection, and show only trends.", "added_atoms": [{"atoms": "4 O, bonded to 1 Si and 1 Ti", "height_over_those_Å": 0.9, "Bader_charge_e": -1.46, "Löwdin_charge_e": -0.75, "O–Ti": {"length_Å": 1.932, "range_Å": [1.84, 2.07], "ICOHP_eV": -4.58, "ICOBI": 0.72}, "O–Si": {"length_Å": 1.613, "ICOHP_eV": -9.76, "ICOBI": 0.86}}, {"atoms": "2 O, bonded to 1 Si and 2 Ti", "height_over_those_Å": 0.71, "Bader_charge_e": -1.5, "Löwdin_charge_e": -0.73, "O–Si": {"length_Å": 1.689, "ICOHP_eV": -7.88, "ICOBI": 0.72}, "O–Ti": {"length_Å": 2.064, "range_Å": [2.01, 2.14], "ICOHP_eV": -3.07, "ICOBI": 0.46}}, {"atoms": "2 O, bonded to 2 Si and 1 Ti", "height_over_those_Å": 0.69, "Bader_charge_e": -1.67, "Löwdin_charge_e": -0.76, "O–Si": {"length_Å": 1.714, "range_Å": [1.68, 1.76], "ICOHP_eV": -7.12, "ICOBI": 0.62}, "O–Ti": {"length_Å": 2.139, "range_Å": [2.11, 2.17], "ICOHP_eV": -2.34, "ICOBI": 0.32}}, {"atoms": "2 O, bonded to 2 Si", "height_over_those_Å": 0.52, "Bader_charge_e": -1.68, "Löwdin_charge_e": -0.79, "O–Si": {"length_Å": 1.645, "range_Å": [1.61, 1.69], "ICOHP_eV": -8.41, "ICOBI": 0.73}}, {"atoms": "1 O, bonded to 1 Si and 3 Ti, with at least one of those over 0.6 Å above it", "height_over_those_Å": 0.02, "Bader_charge_e": -1.53, "Löwdin_charge_e": -0.76, "O–Ti": {"length_Å": 2.048, "range_Å": [1.99, 2.12], "ICOHP_eV": -2.83, "ICOBI": 0.36}, "O–Si": {"length_Å": 1.666, "ICOHP_eV": -7.77, "ICOBI": 0.59}}, {"atoms": "1 O, bonded to 1 Si and 2 Ti, with at least one of those over 0.6 Å above it", "height_over_those_Å": -0.2, "Bader_charge_e": -1.51, "Löwdin_charge_e": -0.78, "O–Ti": {"length_Å": 2.021, "range_Å": [1.99, 2.05], "ICOHP_eV": -3.23, "ICOBI": 0.44}, "O–Si": {"length_Å": 1.646, "ICOHP_eV": -8.47, "ICOBI": 0.67}}], "lowest_and_highest_added_atom_over_the_starting_top_Å": [-1.75, 0.75], "mean_distance_to_the_nearest_like_added_atom_Å": {"O": 2.57}, "the_surface's_atoms": [{"atoms": "3 Si, bonded to 1 O of the added atoms", "rise_Å": -0.21, "Bader_charge_e": [-0.61, 0.4], "change_of_Löwdin_charge_e": 0.62, "back_bonds_an_atom": {"before": 4.3, "kept": 3.3, "broken": 1.0, "new": {"Ti": 0.7, "Si": 1.0}}, "kept_back_bonds": {"to": "Si, Ti", "length_Å": [2.509, 2.603], "ICOHP_eV": [-3.07, -2.26], "ICOBI": [0.536, 0.361]}}, {"atoms": "1 Si, bonded to 2 O of the added atoms", "rise_Å": -0.84, "Bader_charge_e": [-0.81, 1.06], "change_of_Löwdin_charge_e": 1.09, "back_bonds_an_atom": {"before": 5.0, "kept": 5.0, "new": {"Si": 1.0}}, "kept_back_bonds": {"to": "Si, Ti", "length_Å": [2.579, 2.736], "ICOHP_eV": [-2.82, -1.33], "ICOBI": [0.548, 0.218]}}, {"atoms": "1 Si, bonded to 3 O of the added atoms", "rise_Å": 0.4, "Bader_charge_e": [-0.52, 2.44], "change_of_Löwdin_charge_e": 1.61, "back_bonds_an_atom": {"before": 6.0, "kept": 1.0, "broken": 5.0}, "kept_back_bonds": {"to": "Si", "length_Å": [2.58, 2.445], "ICOHP_eV": [-3.06, -4.9], "ICOBI": [0.486, 0.685]}}, {"atoms": "1 Si, bonded to 4 O of the added atoms", "rise_Å": 1.31, "Bader_charge_e": [-0.73, 3.3], "change_of_Löwdin_charge_e": 1.97, "back_bonds_an_atom": {"before": 5.0, "kept": 0.0, "broken": 5.0, "new": {"Ti": 1.0}}}, {"atoms": "1 lifted Si, bonded to 4 O of the added atoms", "rise_Å": 1.51, "Bader_charge_e": [-0.59, 3.32], "change_of_Löwdin_charge_e": 1.94, "back_bonds_an_atom": {"before": 6.0, "kept": 1.0, "broken": 5.0}, "kept_back_bonds": {"to": "Ti", "length_Å": [2.548, 2.6], "ICOHP_eV": [-2.45, -0.45], "ICOBI": [0.498, 0.054]}}, {"atoms": "7 Ti, bonded to 1 O of the added atoms", "rise_Å": 0.02, "Bader_charge_e": [1.25, 1.39], "change_of_Löwdin_charge_e": 0.14, "back_bonds_an_atom": {"before": 7.9, "kept": 6.9, "broken": 1.0, "new": {"Si": 0.6, "Ti": 0.1}}, "kept_back_bonds": {"to": "Si, Ti", "length_Å": [2.653, 2.692], "ICOHP_eV": [-1.75, -1.61], "ICOBI": [0.354, 0.329]}}, {"atoms": "2 Ti, bonded to 2 O of the added atoms", "rise_Å": 0.02, "Bader_charge_e": [1.25, 1.53], "change_of_Löwdin_charge_e": 0.2, "back_bonds_an_atom": {"before": 6.5, "kept": 5.0, "broken": 1.5, "new": {"Si": 1.0, "Ti": 0.5}}, "kept_back_bonds": {"to": "Si, Ti", "length_Å": [2.607, 2.651], "ICOHP_eV": [-1.96, -1.75], "ICOBI": [0.437, 0.38]}}, {"atoms": "1 Ti, bonded to 4 O of the added atoms", "rise_Å": 1.16, "Bader_charge_e": [1.17, 2.04], "change_of_Löwdin_charge_e": 0.74, "back_bonds_an_atom": {"before": 7.0, "kept": 3.0, "broken": 4.0}, "kept_back_bonds": {"to": "Si", "length_Å": [2.647, 2.749], "ICOHP_eV": [-2.25, -0.91], "ICOBI": [0.468, 0.174]}}], "broken_back_bonds_in_the_cell": 22}, "levels_eV": {"work_function_before_and_after": {"r²SCAN+rVV10": [4.5, 4.82], "RPBE": [4.3, 4.61], "rev-vdW-DF2": [4.58, 4.93]}, "its_change": {"r²SCAN+rVV10": 0.32, "RPBE": 0.31, "rev-vdW-DF2": 0.35}}, "other_structures": {"others_that_r²SCAN+rVV10_relaxed_to_within_0.01_to_0.2_eV_a_cell": 1, "some_with_other_sites_or_bonds (which needn't be the next lowest)": [{"r²SCAN+rVV10_energy_above_this_one_eV_a_cell": 0.63, "added_atoms": "3 O bonded to 1 Si and 1 Ti; 2 O bonded to 1 Si and 2 Ti, with at least one of those over 0.6 Å above it; 2 O bonded to 2 Si; 2 O bonded to 2 Si and 1 Ti; 1 O bonded to 1 Si and 2 Ti; 1 O bonded to 2 Si and 1 Ti, with at least one of those over 0.6 Å above it; 1 O bonded to 2 Si, with at least one of those over 0.6 Å above it. Broken bonds of the surface's own: 29. New ones: 14."}, {"r²SCAN+rVV10_energy_above_this_one_eV_a_cell": 0.74, "added_atoms": "2 O bonded to 1 Si and 1 Ti, with at least one of those over 0.6 Å above it; 2 O bonded to 1 Si and 2 Ti; 2 O bonded to 2 Si; 2 O bonded to 2 Si and 1 Ti; 1 O bonded to 1 Si and 1 Ti; 1 O bonded to 1 Si and 2 Ti, with at least one of those over 0.6 Å above it; 1 O bonded to 1 Si and 3 Ti; 1 O bonded to 2 Si, with at least one of those over 0.6 Å above it. Broken bonds of the surface's own: 29. New ones: 12."}]}, "structure": {"about": "Relaxed in r²SCAN+rVV10, in Cartesian Å, and without its 48 deepest atoms.", "cell": [[12.547, 0.0, 0.0], [-1.763, 12.492, 0.0], [0.0, 0.0, 26.0]], "added": ["O 10.92 1.12 10.73", "O 3.66 11.44 10.27", "O 7.88 0.41 10.14", "O 0.32 2.75 9.76", "O 0.65 0.05 9.69", "O 11.07 4.72 9.39", "O 6.12 10.40 9.37", "O 1.19 5.15 9.32", "O 8.63 11.26 9.30", "O 4.78 2.04 9.24", "O 11.24 1.21 8.33", "O 4.62 12.35 8.23"], "others": ["Si -0.51 8.74 10.08", "Si 12.16 1.31 9.69", "Si 5.11 11.70 9.69", "Ti 9.66 0.64 9.49", "Si 7.34 4.24 9.36", "Si -0.08 4.11 8.89", "Si 0.09 12.30 8.53", "Si 0.69 9.89 8.50", "Ti 2.63 11.65 8.49", "Ti 10.28 10.19 8.48", "Si 4.03 6.65 8.47", "Ti 1.24 7.14 8.44", "Ti 9.57 5.44 8.44", "Si 3.07 9.00 8.42", "Si 6.58 6.20 8.41", "Ti 6.66 1.87 8.41", "Ti 4.90 3.91 8.40", "Si 8.59 7.95 8.39", "Ti 5.67 8.61 8.35", "Si 11.11 7.65 8.30", "Si 3.42 1.67 8.29", "Si 7.48 10.60 8.28", "Si 2.54 4.86 8.26", "Si 8.92 2.99 8.14", "Si 0.08 3.57 6.51", "Ti 10.80 1.51 6.40", "Ti 7.22 4.61 6.39", "Si 7.27 12.02 6.37", "Ti 2.78 3.14 6.32", "Si 0.83 8.46 6.32", "Si 1.06 1.15 6.30", "Si 2.76 10.36 6.29", "Ti -0.05 11.03 6.29", "Si 8.89 6.77 6.28", "Si 4.51 5.24 6.28", "Si 10.75 8.90 6.27", "Si 10.05 4.11 6.27", "Si 5.44 2.57 6.27", "Si 3.66 0.45 6.26", "Ti 8.04 9.33 6.26", "Ti 11.64 6.29 6.26", "Si 1.70 5.82 6.26", "Ti 4.51 12.47 6.25", "Si 6.31 7.27 6.24", "Si 9.79 11.41 6.24", "Si 5.31 9.88 6.22", "Ti 3.59 7.80 6.19", "Si 8.05 1.95 6.19"]}, "run_times": ["r²SCAN+rVV10 relaxation of the starting surface in our DFT code, with other functionals' single points, 2 runs (96 atoms): 1,681 to 2,673 s each on 16 vCPUs (AMD EPYC, Intel Xeon).", "r²SCAN+rVV10 relaxations of a gas in our DFT code, with other functionals' single points, 7 runs (1 to 3 atoms): 29 to 800 s each on 8 vCPUs (AMD EPYC).", "r²SCAN+rVV10 relaxations with the treatment undone, in our DFT code (96 atoms): 203 s on 32 vCPUs (AMD EPYC).", "r²SCAN+rVV10 relaxations of the surfaces that products leave behind, in our DFT code, with other functionals' single points, 2 runs (95 to 106 atoms): 4,772 to 5,404 s each on 32 vCPUs (AMD EPYC, Intel Xeon).", "basin hopping on the learned potentials PET-MAD-XS and PET-MAD-S (1.6), 4 runs (108 atoms): 1,763 to 2,646 s each on 16 vCPUs (AMD EPYC, Intel Xeon).", "random changes to structures, with no calculation: 6 s on 4 vCPUs (AMD EPYC).", "relaxations with a learned potential, and not DFT, 2 runs (108 atoms): 2 to 28 s each on one shared H100.", "r²SCAN+rVV10 relaxations of a coverage's candidates in our DFT code, with other functionals' single points, 4 runs (108 atoms): 1,654 to 23,987 s each on 32 vCPUs (AMD EPYC, Intel Xeon)."]}